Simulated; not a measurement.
{"formula": "Mg3Mo2O8(SeO3)", "space_group": "P-1", "property": "electric field gradients and quadrupole couplings", "method": {"name": "r²SCAN", "program": "dft", "known_error": "In our tests on 74 crystals, 83 quadrupole couplings of various elements lay typically 10% from the measured ones, and within 25% four times in five, though small ones can be far off."}, "notes": ["The gradients are for atoms at rest. Vzz is the tensor's principal value of largest size. A coupling is the size of eQVzz/h, for the isotope's tabulated quadrupole moment Q (Stone, IAEA, INDC(NDS)-0833, 2021). A site's number counts its element's sites in the structure's order.", "The remaining notes are on the crystal's structure and ground state.", "In a wide-gap oxide of Ti, V, Nb, Ta, Mo or W, the gap in r²SCAN is typically 0 to 15% below the measured edge of absorption, by our tests."], "caution": "Some of these results are doubtful; see the notes after them.", "structure": {"cell": {"a": 6.533, "b": 6.549, "c": 10.007, "alpha": 74.41, "beta": 87.04, "gamma": 85.1}, "sites": [["Mg", "2i", 0.0323, 0.2985, 0.1258], ["Mg", "2i", 0.2326, 0.689, 0.6095], ["Mg", "2i", 0.3397, 0.3184, 0.8709], ["Mo", "2i", 0.1081, 0.7058, 0.2354], ["Mo", "2i", 0.2122, 0.2844, 0.4999], ["Se", "2i", 0.4716, 0.8538, 0.8151], ["O", "2i", 0.0152, 0.3669, 0.9088], ["O", "2i", 0.0637, 0.9787, 0.1934], ["O", "2i", 0.0832, 0.3404, 0.3273], ["O", "2i", 0.124, 0.6501, 0.4346], ["O", "2i", 0.2027, 0.0114, 0.557], ["O", "2i", 0.218, 0.354, 0.6723], ["O", "2i", 0.2895, 0.668, 0.8136], ["O", "2i", 0.3399, 0.9962, 0.9086], ["O", "2i", 0.3507, 0.3008, 0.0747], ["O", "2i", 0.3662, 0.6648, 0.1979], ["O", "2i", 0.4654, 0.32, 0.4456]], "relaxed_in": "r²SCAN", "starting_structure": "a guess, made by putting other elements into another crystal's structure, and relaxing or resizing it with learned potentials"}, "values": {"sites": {"Mg1": {"Vzz_1e21_V_per_m2": -0.79, "asymmetry": 0.8, "Vzz_axis": "at 17° to its shortest bond (to O)", "isotope": "25Mg", "quadrupole_coupling_size_MHz": 3.82, "highest_NQR_line_MHz": 1.04}, "Mg2": {"Vzz_1e21_V_per_m2": -0.75, "asymmetry": 0.53, "Vzz_axis": "towards a neighbouring O", "isotope": "25Mg", "quadrupole_coupling_size_MHz": 3.61, "highest_NQR_line_MHz": 1.03}, "Mg3": {"Vzz_1e21_V_per_m2": -0.44, "asymmetry": 0.22, "Vzz_axis": "at 58° to its shortest bond (to O)", "isotope": "25Mg", "quadrupole_coupling_size_MHz": 2.09, "highest_NQR_line_MHz": 0.622}, "Mo1": {"Vzz_1e21_V_per_m2": -9.16, "asymmetry": 0.62, "isotope": "95Mo", "quadrupole_coupling_size_MHz": 4.87, "highest_NQR_line_MHz": 1.37}, "Mo2": {"Vzz_1e21_V_per_m2": -10.4, "asymmetry": 0.42, "isotope": "95Mo", "quadrupole_coupling_size_MHz": 5.52, "highest_NQR_line_MHz": 1.6}, "Se": {"Vzz_1e21_V_per_m2": -36.3, "asymmetry": 0.24}, "O1": {"Vzz_1e21_V_per_m2": 4.33, "asymmetry": 0.49, "isotope": "17O", "quadrupole_coupling_size_MHz": 2.68, "highest_NQR_line_MHz": 0.771}, "O2": {"Vzz_1e21_V_per_m2": -1.57, "asymmetry": 0.55, "isotope": "17O", "quadrupole_coupling_size_MHz": 0.969, "highest_NQR_line_MHz": 0.276}, "O3": {"Vzz_1e21_V_per_m2": -4.05, "asymmetry": 0.89, "isotope": "17O", "quadrupole_coupling_size_MHz": 2.5, "highest_NQR_line_MHz": 0.674}, "O4": {"Vzz_1e21_V_per_m2": -4.0, "asymmetry": 0.55, "isotope": "17O", "quadrupole_coupling_size_MHz": 2.48, "highest_NQR_line_MHz": 0.705}, "O5": {"Vzz_1e21_V_per_m2": -1.37, "asymmetry": 0.34, "isotope": "17O", "quadrupole_coupling_size_MHz": 0.846, "highest_NQR_line_MHz": 0.248}, "O6": {"Vzz_1e21_V_per_m2": -4.09, "asymmetry": 0.86, "isotope": "17O", "quadrupole_coupling_size_MHz": 2.53, "highest_NQR_line_MHz": 0.686}, "O7": {"Vzz_1e21_V_per_m2": 13.1, "asymmetry": 0.06, "isotope": "17O", "quadrupole_coupling_size_MHz": 8.09, "highest_NQR_line_MHz": 2.43}, "O8": {"Vzz_1e21_V_per_m2": 14.4, "asymmetry": 0.12, "isotope": "17O", "quadrupole_coupling_size_MHz": 8.93, "highest_NQR_line_MHz": 2.67}, "O9": {"Vzz_1e21_V_per_m2": 13.8, "asymmetry": 0.1, "isotope": "17O", "quadrupole_coupling_size_MHz": 8.57, "highest_NQR_line_MHz": 2.56}, "O10": {"Vzz_1e21_V_per_m2": -1.74, "asymmetry": 0.64, "isotope": "17O", "quadrupole_coupling_size_MHz": 1.08, "highest_NQR_line_MHz": 0.303}, "O11": {"Vzz_1e21_V_per_m2": -1.5, "asymmetry": 0.39, "isotope": "17O", "quadrupole_coupling_size_MHz": 0.927, "highest_NQR_line_MHz": 0.27}}}, "ground_state": {"method": "r²SCAN", "program": "dft", "energy_above_hull_meV_per_atom": 5, "magnetic_order": "none"}, "notes_on_the_results": {"notes": ["Where the asymmetry is near 1, Vzz's sign and axis say little."]}, "run_times": {"this_property": ["r²SCAN single point with electric field gradients (34 atoms, 108 k-points): 25 s on 16 vCPUs (AMD EPYC)."]}}